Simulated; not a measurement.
{"formula": "BiZnF6", "space_group": "P-31c", "property": "surface energy and work function", "of": {"face": "(0 0 0 1)", "terminations": ["Zn, with 3 F at 1.19 Å beneath it as cut", "3 F, with Bi at 1.27 Å beneath it as cut"]}, "method": {"name": "r²SCAN on a slab", "program": "dft"}, "notes": ["The cut breaks 12.8 Zn–F (2.00 Å) bonds per nm², for the two new faces together.", "The slab's two sides differ, so its energy and stress are their means, and any pair of numbers is in the order of the terminations.", "The slab is bare and stoichiometric. A learned potential (PET-OMat) chose its cut and starting positions, from which r²SCAN relaxed it, with its middle held.", "The values leave out spin–orbit coupling.", "The remaining notes are on the crystal's structure and ground state.", "Without a U, r²SCAN can turn an insulating oxide or halide with moments into a metal.", "r²SCAN can give a metal moments that are too large, or that the real one lacks, and can choose the wrong order."], "caution": "Some of these results are doubtful; see the notes after them.", "values": {"mean_surface_energy_J_per_m2": null, "work_function_eV": null}, "structure": {"cell": {"a": 5.205, "c": 9.857}, "sites": [["Bi", "2b", 0, 0, 0], ["Zn", "2c", "1/3", "2/3", 0.25], ["F", "12i", 0.0352, 0.349, 0.1289]], "relaxed_in": "r²SCAN", "starting_structure": "a calculated one from the Alexandria database", "slab": {"atoms": 32, "thickness_A": 19.7, "surface_cell": {"a": 5.21, "b": 5.21, "gamma": 120.0}}}, "ground_state": {"method": "r²SCAN", "program": "dft", "energy_above_hull_meV_per_atom": 61, "magnetic_order": "ferromagnetic", "kind_of_order_is_decided_in_this_method": false}, "notes_on_the_results": {"notes": ["More than 3.5 Å below the face, neighbouring atoms move 0.6 Å against each other as the slab relaxes, so it may no longer be a piece of this crystal. So its figures are unreliable, and none is given as a value.", "The remaining notes are on the crystal's structure and ground state.", "Another structure of this formula, one from the Materials Project in space group R-3, lies 8 meV per atom below the crystal.", "The magnetic order is undecided, since no order with opposed spins was tried.", "By the formula's charges, its Bi has a partly filled s shell, so in the real crystal those ions may split into two valences, and have no moments. In our tests the lowest forms of BaBiO₃, SrBiO₃ and BiO₂ had two Bi sites and no moments."], "on_the_method": {"known_error": "None applies, since it gives no value."}}, "run_times": {"this_property": ["The learned potential PET-OMat, first guess at the structure, which DFT may not use (16 atoms): 7 s on 4 vCPUs (AMD EPYC).", "The learned potential PET-OMat, screening and relaxations of candidate slabs, 3 runs (at most 96 atoms): from 2.1 min (1 face) to 9.5 min (14 faces) on 16 vCPUs, summing to 15 min.", "r²SCAN relaxation in a fixed cell, 4 runs (spin-polarised, cell with vacuum): from 67 s (32 atoms, 49 k-points, 8 steps) to 15 min (64 atoms, 28 k-points, 15 steps) on 16 vCPUs (Intel Xeon), summing to 27 min.", "r²SCAN single point, 12 runs (spin-polarised): from 39 s (16 atoms, 847 k-points) to 9.6 min (64 atoms, 66 k-points, cell with vacuum) on 16 vCPUs (Intel Xeon), summing to 47 min.", "Together these used 24 vCPU-hours.", "These runs were for 4 cuts of its faces together."]}}